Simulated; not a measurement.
{"formula": "In4GaSn5", "space_group": "Cmmm", "property": "Mössbauer parameters", "of": {"nucleus": "119Sn"}, "method": {"name": "r²SCAN", "program": "dft", "known_error": "In our tests its isomer shifts missed 27 measured ones by 0.12 mm/s on average, and its splittings were typically a quarter off, and too large for tin(II)."}, "notes": ["The parameters are for atoms at rest. Velocities are for the γ ray of 23.87 keV. The splitting has the sign of eQVzz, for the excited level's tabulated quadrupole moment Q of −132 mb (Stone, IAEA, INDC(NDS)-0833, 2021). A site's number counts its element's sites in the structure's order.", "The isomer shift is against CaSnO₃ or SnO₂, from the density at the nucleus by a straight line that is fitted to the measured shifts of 27 sites. How well it ranks similar crystals hasn't been tested.", "Spin–orbit coupling is left out, which can move the gradients at and beside In and Sn. In our tests it moved some heavy elements' by next to nothing, and Bi's in Bi₂Se₃ by over half.", "The remaining notes are on the crystal's structure and ground state.", "r²SCAN puts grey tin, the reference for Sn, about 0.1 eV per atom too far below white tin, the metal (against the real difference in Mehl et al., arXiv:2010.07168). So a metal's formation energy can be about 0.1 eV too high for each Sn atom, as our fit to measured intermetallics also finds, with a wide scatter. That changes its energy above the hull only where elemental Sn is a competing phase."], "caution": "Some of these results are doubtful; see the notes after them.", "structure": {"cell": {"a": 4.835, "b": 4.939, "c": 21.788}, "sites": [["In", "4k", 0, 0, 0.1918], ["In", "4k", 0, 0, 0.3968], ["Ga", "2a", 0, 0, 0], ["Sn", "2c", 0.5, 0, 0.5], ["Sn", "4l", 0, 0.5, 0.0855], ["Sn", "4l", 0, 0.5, 0.2945]], "relaxed_in": "r²SCAN", "starting_structure": "a calculated one from the Alexandria database"}, "values": {"sites": {"Sn1": {"isomer_shift_mm_per_s": 2.9, "quadrupole_splitting_mm_per_s": null}, "Sn2": {"isomer_shift_mm_per_s": 2.84, "quadrupole_splitting_mm_per_s": 0.22, "Vzz_1e21_V_per_m2": -2.57, "asymmetry": 0.51, "Vzz_axis": "along c"}, "Sn3": {"isomer_shift_mm_per_s": 2.87, "quadrupole_splitting_mm_per_s": 0.29, "Vzz_1e21_V_per_m2": -3.44, "asymmetry": 0.34, "Vzz_axis": "along c"}}, "mean_isomer_shift_mm_per_s": 2.87}, "ground_state": {"method": "r²SCAN", "program": "dft", "energy_above_hull_meV_per_atom": 135, "magnetic_order": "none"}, "notes_on_the_results": {"notes": ["At Sn1 the quadrupole splitting comes out as 0.21 mm/s in size. That isn't given as a value, since a coarser mesh of k-points changes it by 0.07 mm/s.", "At Sn2, a coarser mesh of k-points changes the quadrupole splitting by 0.03 mm/s.", "At Sn3, a coarser mesh of k-points changes the quadrupole splitting by 0.03 mm/s.", "By Löwdin's projections, Sn2's valence shell holds 1.57 s and 2.23 p electrons, of which the p orbital along the axis of Vzz holds 0.77 electrons, and the two across it 0.73 each on average; Sn3's valence shell holds 1.60 s and 2.28 p electrons, of which the p orbital along the axis of Vzz holds 0.79 electrons, and the two across it 0.75 each on average. These counts move charge from anions to cations, so they compare only between sites with like neighbours, and to about 0.03 electron. In our tests an imbalance of under 0.2 electron followed the gradient poorly. In a few test crystals an s electron was worth about +3.6 mm/s of shift, and a p electron −0.4."]}, "run_times": {"this_property": ["r²SCAN single point with electric field gradients, 2 runs (10 atoms): 15 s (676 k-points) and 29 s (1,728 k-points) on 16 vCPUs (AMD EPYC).", "r²SCAN single point (10 atoms, 400 k-points): 51 s on 4 vCPUs (AMD EPYC).", "Together these used 15 vCPU-minutes."]}}